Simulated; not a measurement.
{"formula": "CaSc2Zr3N6", "space_group": "C2/m", "property": "Bader charges", "method": {"name": "r²SCAN, with Bader's analysis of the density", "program": "our DFT code", "known_error": "In our tests on over 100 crystals, our DFT code's and VASP's mean charges of an element differed by 0.01 e in the median, and by about 0.3 e at most, in perchlorates, where our DFT code's match a calculation with all the electrons."}, "notes": ["Sites are numbered by element in the order of the structure's list, and are given only where an element's atoms differ by 0.05 e or more.", "A Bader charge is not an oxidation state: in a salt it's usually smaller, and in an alloy it also counts how the atoms share the space.", "Our own script averages the atoms' charges, and gives any maximum of the density on a bond between two like atoms of a non-metal or metalloid to those atoms.", "Electrons between the atoms, as in an electride, count as an atom's unless the density has a maximum there."], "values": {"mean_charges_e": {"Ca": 1.37, "Sc": 1.81, "Zr": 2.16, "N": -1.91}, "charges_of_unlike_sites_e": {"Zr1": 2.21, "Zr2": 2.14}, "mean_basin_volumes_Å3": {"Ca": 10.6, "Sc": 9.2, "Zr": 11.1, "N": 13.9}}, "structure": {"cell": {"a": 14.182, "b": 3.243, "c": 6.532, "beta": 103.45}, "sites": [["Ca", "2a", 0, 0, 0], ["Sc", "4i", 0.3323, 0, 0.6651], ["Zr", "2c", 0, 0, 0.5], ["Zr", "4i", 0.3331, 0, 0.1673], ["N", "4i", 0.1671, 0, 0.5837], ["N", "4i", 0.1732, 0, 0.0854], ["N", "4i", 0.499, 0, 0.2687]], "relaxed_in": "r²SCAN", "starting_structure": "a calculated one from the Alexandria database"}, "ground_state": {"method": "r²SCAN", "program": "our DFT code", "energy_above_hull_meV_per_atom": 28, "magnetic_order": "none"}, "run_times": {"this_property": ["Our DFT code, r²SCAN single point with Bader charges (12 atoms, 600 k-points): 12 s on 16 vCPUs (AMD EPYC)."]}}